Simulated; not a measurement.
{"formula": "Y3MnFe8", "space_group": "R3m", "property": "orbital make-up of the electronic states", "method": {"name": "r²SCAN, with Löwdin's projections of the states", "program": "our DFT code", "known_error": "In our tests on 61 crystals, our DFT code and VASP agreed within 0.05 eV on a centre and 1 point on a share nine times in ten, but another choice of orbitals often changes a share by 10 to 60% of itself, and typically moves a centre by 0.1 eV, or by 0.3 for an early metal's d and 0.7 for a metal's p."}, "notes": ["Our DFT code projects the states on free atoms' orbitals, made orthogonal by Löwdin's method, and our own script averages over energy, so counts and shares are approximate.", "A shell's centre is the mean energy of the middle 80% of its filled states, over all its element's atoms, and its marks are the means around their 10% and 90% points. Its count includes its share of the bonds, so a formally empty shell has one too.", "Energies are from the Fermi level, and states are counted down to −12 eV, or −17 for Y 4d. A shell may have gaps between its marks, so its centre is a mean and needn't be a level. Weight in a distant band can pull a mark far out, and the centre too.", "Densities of states are of both spins, and are converged to about 5%, except beside narrow peaks and in dips. Those at the Fermi level are averaged over about 0.1 eV, so beside a steep edge they take in its tail.", "The rest of the states lies in shells that aren't named, such as most elements' outer s, or in no orbital, as between the atoms. Most metals' empty p shells aren't projected on, so their neighbours' counts and shares take in part of that weight.", "The d shell of Y is wide enough to take in part of the neighbours' states, so its weight in the filled states and at the Fermi level can be too high.", "The remaining notes are on the crystal's structure and ground state.", "r²SCAN puts the magnetic metals Cr, Fe and Co too low in energy beside many of their compounds, so one that has been made can seem unstable, most of all where that element is among its competing phases.", "r²SCAN can give a metal moments that are too large, or that the real one lacks, and can choose the wrong order."], "values": {"filled_shells": {"Y 4d": {"electrons_per_atom": 2.5, "centre_eV": -1.89, "lower_mark_eV": -4.1, "upper_mark_eV": -0.3}, "Mn 3d": {"electrons_per_atom": 5.5, "centre_eV": -2.46, "lower_mark_eV": -3.8, "upper_mark_eV": -1.0}, "Fe 3d": {"electrons_per_atom": 6.8, "centre_eV": -2.1, "lower_mark_eV": -3.7, "upper_mark_eV": -0.5}}, "states_at_the_fermi_level_per_eV_per_atom": 1.09, "mean_states_per_eV_per_atom_in_ranges_from_the_fermi_level": {"−1.5 to 0 eV": 1.39, "−0.3 to 0 eV": 1.1, "0 to 0.3 eV": 0.76, "0 to 1.5 eV": 0.63}, "shares_at_the_fermi_level_percent": {"Fe 3d": 54, "Y 4d": 16, "Mn 3d": 8, "the rest": 21}, "states_at_the_fermi_level_per_eV_per_atom_of_its_element": {"Y 4d": 0.71, "Mn 3d": 1.08, "Fe 3d": 0.89}}, "structure": {"cell": {"a": 5.13, "c": 24.906}, "sites": [["Y", "3a", 0, 0, 0], ["Y", "3a", 0, 0, 0.1285], ["Y", "3a", 0, 0, 0.5099], ["Mn", "3a", 0, 0, 0.6328], ["Fe", "3a", 0, 0, 0.3171], ["Fe", "3a", 0, 0, 0.8175], ["Fe", "9b", 0.1671, 0.8329, 0.9019], ["Fe", "9b", 0.169, 0.831, 0.3976]], "relaxed_in": "r²SCAN", "starting_structure": "a calculated one from the Alexandria database"}, "ground_state": {"method": "r²SCAN", "program": "our DFT code", "energy_above_hull_meV_per_atom": 91, "magnetic_order": "ferrimagnetic"}, "notes_on_the_results": {"notes": ["Within 1.5 eV of the Fermi level the density of states, per eV and atom and averaged over about 0.1 eV, is highest (2.17) at −0.70 eV. It stays above half of that from −1.13 to −0.12 eV. Within 1.5 eV of the Fermi level it is lowest (0.31) at +0.35 eV."]}, "run_times": {"this_property": ["Our DFT code, r²SCAN single point with density of states (12 atoms, 8×8×8 k-mesh, 15×15×15 k-mesh for the density of states, spin-polarised): 1.9 min on 16 vCPUs (AMD EPYC)."]}}